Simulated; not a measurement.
{"material": "amorphous SiO₂/largely crystalline HfO₂ with an oxide layer of 75% Pr and 25% Gd", "family": "dipole layers between amorphous silica and largely crystalline hafnia", "design": {"dopant": "Pr", "codopant": "Gd", "share": 25}, "added_cations_1e14_per_cm2": {"Gd": 1.81, "Pr": 5.44}, "method": "Learned potentials made this structure. NEP89 quenched the two films, and PET-MAD relaxed them, and then, with every mass set to 25 u, melted the middle of the stack at 5000 K, held it at 3200 K for 4.5 ps, cooled it to 1400 K in 9 ps and then to 100 K, and relaxed it. r²SCAN in VASP at 420 eV (PAW, Γ point, dipole correction) then relaxed it for up to 12 steps, towards 0.12 eV/Å. Atoms tagged 0 stayed where the potentials put them, and those tagged 2 moved as one body. A threshold shift is the vacuum step of a blank, which is the same stack with a layer of HfO₂, less this stack's. The learned potential is poor for open 4f shells, so it melted Y in place of Gd, and only the DFT relaxation tells the two apart. There Gd is trivalent, with its 4f electrons held in the core, so their levels are left out of the gap. The learned potential is poor for open 4f shells, so it melted La in place of Pr, and only the DFT relaxation tells the two apart. There Pr is trivalent, with its 4f electrons held in the core, so their levels are left out of the gap. Our DFT code has no PAW file of Eu, Gd or Yb with 4f in the core, so VASP calculated these cells. The undoped ones are our DFT code's.", "check_against_measurements": "This method missed its check: for six elements, differences between mean shifts were 0.32 V off, where 0.25 was allowed and predicting no change gives 0.44. That supports a large change's direction, and not its size. The other quantities are unchecked. Measured with Gd alone, in other stacks: about −0.35 V from a cap of unknown dose, though +0.11 V without the gate's silicon overlayer (Caraveo-Frescas et al., Applied Physics Letters, 2012). No measured shift was compared for Pr.", "limits": "There is no silicon channel, gate metal or fixed charge, and the layer was put at the interface by hand. The potentials have no explicit long-range electrostatics. PET-MAD's energies favour large dipoles more than r²SCAN's do, so it probably exaggerates differences between layers. The slab's free faces can set its gap. The melt's height is fixed by an assumed volume for each oxide, which the added thickness mostly repeats.", "note": "This is one small glass. Its step scatters from glass to glass by 0.6 to 1.2 V, depending on the layer, so only the mean of many is a prediction. A state's shares are of its weight inside VASP's PAW spheres, and another division would give other shares.", "caution": "Some of these results are doubtful; see the notes after them.", "zero_of_the_shifts": "The blank only adds HfO₂ to HfO₂, which should shift nothing, yet its vacuum step lies 0.26 ± 0.05 V from that of the stack with no layer, for an unknown cause. So the zero of these shifts is unsure by about that much, and those from the blank were mostly more negative than the measured ones.", "threshold_shift_of_all_cells_V": {"mean": -0.551, "standard_error": 0.065, "cells": 128, "mean_from_the_stack_with_no_layer": -0.287}, "r2SCAN": {"vacuum_step_hafnia_less_silica_eV": -1.27, "slab_gap_eV": 3.988, "highest_filled_state_shares": {"O": 0.98, "Si": 0.01, "Hf": 0.0, "Pr": 0.01, "Gd": 0.0}, "lowest_empty_state_shares": {"O": 0.15, "Si": 0.0, "Hf": 0.66, "Pr": 0.04, "Gd": 0.15}, "threshold_shift_V": -0.249, "largest_force_left_eV_per_angstrom": 0.11, "dopants": {"Gd": {"effective_coordination_number": 4.5, "oxygen_bond_angstrom": 2.225, "share_of_its_oxygens_on_Si": 0.22, "share_of_its_oxygens_on_Hf": 0.78}, "Pr": {"effective_coordination_number": 5.49, "oxygen_bond_angstrom": 2.41, "share_of_its_oxygens_on_Si": 0.37, "share_of_its_oxygens_on_Hf": 0.7}}, "Si_O_Si_bridges": 43, "oxygens_on_one_Si": 10, "O_O_bonds": 0}, "structure_from_the_learned_potentials": {"cell_angstrom": [10.5, 10.5, 30.0], "elements": "O Si O Si O O O Si O O Si Si O O Si Si O Si O Si O O O O O O Si O O Si Si O Si O O O O O O O O O Si O Si Si Si Si O O O O O O O O Si Si O O O O Si Si O O Si O O O O Si O O Hf O Hf O O O O O O O Hf Hf O Hf O O O O O O O O O O O Hf O Hf O O O Hf Hf O Hf O Hf O O O O Hf O O O O O Hf Hf Hf O Hf O Hf O O O O O Hf Hf O Hf Hf Hf O Hf O Hf O O Pr O O Gd O O Pr O Gd O Pr O Pr O Pr O Pr O O", "tags": "10011010111001110001011000111001110010000001100101111000100010110011111012112111111111122212211122222221211122212221212122211111222121122221112211111111111111111111", "positions_angstrom": [[0.66, 2.534, 15.145], [8.084, 5.656, 6.903], [2.458, 1.23, 8.099], [0.241, 2.212, 13.594], [4.178, 6.459, 10.295], [4.621, 7.228, 5.808], [2.471, 3.028, 10.178], [8.967, 0.831, 7.487], [1.792, 7.254, 11.036], [6.345, 8.571, 11.185], [2.35, 3.551, 11.728], [7.81, 8.662, 7.104], [7.625, 8.585, 8.737], [8.469, 6.735, 11.074], [3.421, 7.364, 11.447], [6.778, 9.394, 9.866], [8.011, 5.58, 8.531], [2.859, 3.557, 6.07], [8.404, 7.239, 6.576], [9.709, 9.794, 12.721], [5.014, 1.647, 7.545], [9.14, 6.429, 13.72], [10.203, 2.948, 18.818], [6.356, 9.006, 6.472], [0.539, 3.223, 8.267], [4.599, 8.04, 8.271], [6.924, 1.491, 11.22], [9.383, 4.424, 10.562], [6.684, 7.088, 13.173], [5.016, 5.669, 6.222], [3.93, 6.607, 8.697], [3.81, 3.594, 12.403], [1.227, 7.412, 9.502], [3.702, 8.925, 11.512], [9.648, 1.973, 6.538], [4.716, 5.544, 7.8], [8.193, 9.278, 13.093], [10.43, 6.488, 9.255], [6.643, 5.344, 6.138], [5.637, 10.237, 9.061], [2.336, 6.854, 8.455], [2.965, 3.714, 7.681], [6.07, 1.26, 8.692], [7.56, 4.72, 12.405], [8.013, 6.277, 12.6], [10.417, 3.417, 6.748], [4.815, 8.59, 6.742], [6.71, 8.695, 12.769], [9.85, 0.458, 8.781], [9.8, 9.692, 11.13], [8.233, 2.323, 11.509], [1.576, 2.378, 12.673], [3.546, 6.643, 12.878], [3.967, 4.629, 5.475], [7.546, 1.38, 8.045], [0.984, 8.976, 9.347], [5.787, 0.675, 14.078], [3.644, 0.997, 6.957], [3.87, 9.921, 6.527], [9.304, 4.615, 6.518], [1.425, 4.813, 11.872], [1.226, 3.705, 5.766], [9.045, 5.832, 9.8], [8.78, 3.75, 11.902], [8.76, 9.914, 6.699], [3.258, 1.998, 5.71], [0.275, 10.291, 9.958], [6.078, 1.279, 12.569], [5.978, 2.142, 10.062], [0.331, 8.825, 13.39], [9.951, 0.807, 13.338], [2.073, 2.758, 8.633], [6.334, 4.754, 19.266], [3.21, 9.094, 22.703], [1.055, 9.304, 15.34], [7.414, 8.048, 17.632], [1.458, 7.98, 22.989], [1.508, 7.867, 20.75], [1.185, 5.336, 20.225], [8.814, 2.0, 16.459], [8.451, 0.089, 20.003], [8.588, 7.924, 20.928], [4.687, 7.549, 20.723], [1.693, 3.857, 17.359], [6.768, 1.017, 20.454], [3.028, 6.567, 20.243], [5.065, 2.398, 20.798], [10.209, 0.067, 24.092], [8.458, 4.165, 24.518], [4.956, 4.164, 24.525], [3.175, 2.11, 18.815], [8.46, 1.359, 24.467], [1.461, 9.419, 24.516], [8.8, 5.568, 19.755], [1.407, 10.367, 20.268], [2.078, 9.883, 17.054], [10.208, 9.095, 22.702], [8.457, 9.417, 24.518], [4.958, 6.607, 24.468], [3.21, 5.314, 24.094], [10.206, 1.317, 22.507], [3.21, 0.064, 24.094], [1.455, 6.608, 24.461], [5.012, 2.902, 16.967], [1.454, 1.36, 24.464], [1.198, 9.114, 18.691], [1.756, 3.627, 19.384], [3.295, 5.131, 15.376], [6.709, 0.065, 24.094], [3.211, 3.845, 22.703], [8.457, 2.729, 22.992], [6.852, 2.167, 18.688], [6.704, 3.846, 22.704], [3.21, 1.318, 22.512], [4.959, 9.416, 24.521], [4.955, 3.301, 18.946], [6.703, 6.568, 22.512], [6.784, 1.037, 15.281], [6.706, 9.096, 22.702], [1.356, 2.409, 20.881], [10.208, 6.567, 22.508], [8.457, 7.98, 22.992], [6.707, 5.314, 24.096], [8.146, 3.827, 19.252], [2.569, 7.142, 18.31], [10.181, 3.437, 16.736], [6.485, 4.229, 14.904], [2.082, 5.89, 16.665], [1.461, 4.166, 24.518], [3.21, 6.568, 22.51], [4.962, 1.358, 24.47], [0.135, 5.4, 16.128], [8.46, 6.606, 24.462], [6.903, 2.916, 16.207], [10.18, 6.814, 20.381], [10.21, 3.843, 22.703], [4.958, 7.978, 22.993], [1.46, 2.729, 22.99], [10.209, 5.314, 24.091], [1.724, 7.449, 15.418], [10.219, 1.133, 20.201], [10.282, 7.738, 18.563], [4.958, 2.728, 22.994], [6.707, 1.32, 22.51], [1.385, 0.636, 10.699], [1.002, 6.396, 13.304], [4.344, 1.257, 14.415], [9.686, 9.061, 16.013], [3.439, 0.666, 20.468], [3.559, 4.715, 19.452], [8.312, 4.338, 17.205], [6.77, 7.203, 19.776], [5.369, 10.279, 19.978], [4.744, 4.984, 13.753], [5.715, 9.55, 13.726], [8.752, 6.861, 16.287], [2.007, 0.254, 14.435], [3.045, 0.412, 12.255], [7.533, 0.141, 10.594], [2.912, 1.707, 16.148], [9.779, 3.478, 13.153], [8.321, 10.311, 17.393], [10.385, 0.18, 18.369], [8.48, 2.577, 20.843]]}, "structure_after_r2SCAN": {"cell_angstrom": [10.5, 10.5, 30.0], "elements": "O Si O Si O O O Si O O Si Si O O Si Si O Si O Si O O O O O O Si O O Si Si O Si O O O O O O O O O Si O Si Si Si Si O O O O O O O O Si Si O O O O Si Si O O Si O O O O Si O O Hf O Hf O O O O O O O Hf Hf O Hf O O O O O O O O O O O Hf O Hf O O O Hf Hf O Hf O Hf O O O O Hf O O O O O Hf Hf Hf O Hf O Hf O O O O O Hf Hf O Hf Hf Hf O Hf O Hf O O Pr O O Gd O O Pr O Gd O Pr O Pr O Pr O Pr O O", "tags": "10011010111001110001011000111001110010000001100101111000100010110011111012112111111111122212211122222221211122212221212122211111222121122221112211111111111111111111", "positions_angstrom": [[0.665, 2.356, 15.051], [8.084, 5.656, 6.903], [2.458, 1.23, 8.099], [0.216, 2.088, 13.502], [4.17, 6.446, 10.294], [4.621, 7.228, 5.808], [2.496, 2.983, 10.162], [8.967, 0.831, 7.487], [1.768, 7.228, 11.031], [6.308, 8.453, 11.114], [2.32, 3.503, 11.7], [7.81, 8.662, 7.104], [7.625, 8.585, 8.737], [8.473, 6.7, 11.069], [3.396, 7.362, 11.434], [6.748, 9.353, 9.854], [8.011, 5.58, 8.531], [2.859, 3.557, 6.07], [8.404, 7.239, 6.576], [9.66, 9.683, 12.649], [5.014, 1.647, 7.545], [9.101, 6.342, 13.698], [10.12, 2.827, 18.564], [6.356, 9.006, 6.472], [0.539, 3.223, 8.267], [4.599, 8.04, 8.271], [6.96, 1.451, 11.219], [9.417, 4.404, 10.516], [6.646, 6.99, 13.12], [5.016, 5.669, 6.222], [3.93, 6.607, 8.697], [3.781, 3.491, 12.374], [1.222, 7.413, 9.496], [3.692, 8.918, 11.445], [9.648, 1.973, 6.538], [4.716, 5.544, 7.8], [8.149, 9.171, 13.035], [10.43, 6.488, 9.255], [6.643, 5.344, 6.138], [5.637, 10.237, 9.061], [2.336, 6.854, 8.455], [2.965, 3.714, 7.681], [6.07, 1.26, 8.692], [7.563, 4.637, 12.311], [7.989, 6.19, 12.564], [10.417, 3.417, 6.748], [4.815, 8.59, 6.742], [6.668, 8.592, 12.693], [9.85, 0.458, 8.781], [9.753, 9.622, 11.063], [8.303, 2.266, 11.359], [1.545, 2.31, 12.6], [3.497, 6.638, 12.862], [3.967, 4.629, 5.475], [7.546, 1.38, 8.045], [0.984, 8.976, 9.347], [5.756, 0.569, 14.035], [3.644, 0.997, 6.957], [3.87, 9.921, 6.527], [9.304, 4.615, 6.518], [1.394, 4.756, 11.817], [1.226, 3.705, 5.766], [9.055, 5.818, 9.788], [8.805, 3.685, 11.827], [8.76, 9.914, 6.699], [3.258, 1.998, 5.71], [0.251, 10.274, 9.946], [6.213, 1.282, 12.626], [5.973, 2.101, 10.089], [0.274, 8.693, 13.292], [9.909, 0.689, 13.276], [2.073, 2.758, 8.633], [6.245, 4.645, 18.987], [3.098, 8.926, 22.386], [1.056, 9.236, 15.175], [7.344, 7.956, 17.432], [1.346, 7.812, 22.671], [1.388, 7.726, 20.466], [1.084, 5.211, 19.943], [8.762, 1.926, 16.2], [8.339, -0.002, 19.671], [8.505, 7.802, 20.621], [4.585, 7.425, 20.444], [1.621, 3.758, 17.142], [6.671, 0.917, 20.139], [2.93, 6.444, 19.98], [4.968, 2.256, 20.5], [10.097, -0.101, 23.774], [8.345, 3.996, 24.2], [4.844, 3.996, 24.208], [3.082, 2.005, 18.532], [8.348, 1.191, 24.149], [1.348, 9.25, 24.198], [8.679, 5.444, 19.521], [1.26, 10.205, 20.004], [2.048, 9.843, 16.896], [10.096, 8.926, 22.385], [8.345, 9.248, 24.2], [4.846, 6.439, 24.15], [3.098, 5.146, 23.776], [10.093, 1.149, 22.19], [3.098, -0.104, 23.777], [1.343, 6.44, 24.143], [4.909, 2.854, 16.73], [1.342, 1.192, 24.147], [1.064, 8.987, 18.428], [1.661, 3.503, 19.137], [3.274, 5.058, 15.26], [6.596, -0.103, 23.776], [3.099, 3.676, 22.385], [8.344, 2.561, 22.674], [6.768, 2.091, 18.381], [6.592, 3.677, 22.387], [3.098, 1.15, 22.194], [4.847, 9.247, 24.204], [4.852, 3.219, 18.686], [6.591, 6.4, 22.194], [6.667, 0.82, 15.338], [6.594, 8.928, 22.384], [1.258, 2.247, 20.589], [10.096, 6.399, 22.19], [8.345, 7.812, 22.674], [6.595, 5.145, 23.778], [8.063, 3.715, 18.993], [2.518, 7.074, 18.085], [10.119, 3.351, 16.512], [6.494, 4.053, 14.728], [2.035, 5.789, 16.505], [1.349, 3.998, 24.2], [3.097, 6.4, 22.193], [4.85, 1.19, 24.152], [0.137, 5.275, 15.863], [8.348, 6.438, 24.144], [6.861, 2.795, 16.071], [10.076, 6.668, 20.098], [10.097, 3.674, 22.385], [4.846, 7.809, 22.675], [1.348, 2.561, 22.673], [10.097, 5.146, 23.773], [1.684, 7.38, 15.314], [10.12, 0.996, 19.908], [10.242, 7.498, 18.233], [4.845, 2.559, 22.677], [6.595, 1.151, 22.192], [1.336, 0.636, 10.692], [0.969, 6.353, 13.254], [4.314, 1.182, 14.286], [9.691, 8.989, 15.851], [3.342, 0.486, 20.134], [3.454, 4.606, 19.194], [8.275, 4.26, 16.991], [6.674, 7.047, 19.488], [5.319, 10.163, 19.617], [4.755, 4.931, 13.65], [5.666, 9.47, 13.616], [8.82, 6.795, 16.149], [2.006, 0.134, 14.227], [3.076, 0.435, 12.16], [7.497, 0.062, 10.634], [2.854, 1.646, 16.0], [9.749, 3.368, 13.114], [8.192, 10.195, 17.134], [10.282, 0.04, 18.105], [8.364, 2.441, 20.554]]}, "notes_on_the_results": {"known_limit": "Where our DFT code holds a lanthanide's 4f shell in the core, it uses pslibrary's PAW files with an added f projector. That projector was set by agreement with VASP, so a repeat in VASP isn't wholly independent. "}, "run_times": ["melt and quench of 2 cells with the learned potential PET-MAD, 64 runs (164 atoms): 1,934 to 5,823 s each on 4 vCPUs (AMD EPYC, Intel Xeon).", "r²SCAN relaxation in VASP, 128 runs (164 atoms): 898 to 4,539 s each on 16 vCPUs (AMD EPYC, Intel Xeon).", "HSE06 single point in VASP, 4 runs (164 atoms): 1,324 to 2,390 s each on 16 vCPUs (AMD EPYC, Intel Xeon)."]}